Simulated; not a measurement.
{"formula": "MoPd", "space_group": "Pmma", "property": "relaxed structure and formation energy", "method": {"name": "r²SCAN", "program": "dft", "known_error": "On alloys and other crystals with few anions or none in our tests, it missed measured formation enthalpies by 0.05 eV per atom and volumes by 1.5% on average. Its competing phases and elements may have used any of our builds. Put on one zero, their energies agreed within 0.13 meV per atom in nine of ten, but about one magnetic run in fifty ended in another state."}, "notes": ["A learned potential took the relaxation's first steps, and DFT finished it. No distortion of lower symmetry was looked for, except any that an order of spins or orbitals brings, so the crystal may be unstable against one.", "The hull is built from a list of measured and predicted phases of these elements, in the same method. Most of those were relaxed by a learned potential and then loosely by DFT, which in a few left the potential's cell as it was.", "In our tests the cohesive energies of 22 transition metals missed by 0.4 eV per atom on average, and a compound carries its elements' errors in proportion.", "The states at the Fermi level are averaged over about 0.1 eV.", "The formation energy is relative to bcc Mo and fcc Pd (ferromagnetic in r²SCAN, unlike the real metal; the moments lower that metal by about 10 meV per Pd atom)."], "structure": {"cell": {"a": 4.454, "b": 2.716, "c": 4.95}, "sites": [["Mo", "2e", 0.25, 0, 0.1579], ["Pd", "2f", 0.25, 0.5, 0.6583]], "relaxed_in": "r²SCAN", "before_relaxation": {"source": "a calculated one from the Alexandria database", "space_group": "Pmma", "cell": {"a": 4.491, "b": 2.739, "c": 4.977}, "sites": [["Mo", "2e", 0.25, 0, 0.1604], ["Pd", "2f", 0.25, 0.5, 0.661]]}}, "values": {"formation_energy_eV_per_atom": 0.014, "energy_above_hull_meV_per_atom": 73, "cohesive_energy_eV_per_atom": 4.85, "band_gap_eV": 0.0, "states_at_fermi_level_per_eV_per_atom": 0.75, "unenhanced_sommerfeld_coefficient_mJ_per_K2_per_mol_of_atoms": 1.78, "density_g_per_cm3": 11.22, "volume_Å3_per_atom": 14.97, "magnetic_order": "none", "dimensions_of_bonding": 3, "is_polar": false, "nearest_neighbours_Å": {"Mo–Mo": 2.72, "Pd–Pd": 2.72}, "neighbours": {"Mo": "4 Mo at 2.72 Å and 8 Pd (4 at 2.76 and 4 at 2.82 Å) [anticuboctahedron]", "Pd": "4 Pd at 2.72 Å and 8 Mo (4 at 2.76 and 4 at 2.82 Å) [anticuboctahedron]"}, "lowest_mixture_of_other_formulas": [{"formula": "MoPd2", "space_group": "Immm", "share_of_atoms": 0.75, "formation_energy_eV_per_atom": -0.079, "structure_is_from": "the Materials Project"}, {"formula": "Mo", "share_of_atoms": 0.25}], "energy_above_that_mixture_meV_per_atom": 73}, "notes_on_the_results": {"notes": ["Learned potentials relaxed some other structures of this formula and put them higher, and DFT didn't calculate them. The nearest are in space groups P-6m2 and R-3m, and are estimated to lie about 80 and 135 meV per atom higher.", "The relaxed crystal is itself among the listed phases, one built by analogy with a form of MoPt.", "No lower state came from starting with parallel or opposed spins."]}, "run_times": {"relaxation_and_ground_state": ["The learned potential PET-MAD, first guess at the structure, which DFT may not use (4 atoms): 12 s on 4 vCPUs (AMD EPYC).", "r²SCAN single point, 12 runs: from 3 s (4 atoms, 540 k-points, light settings) to 21 s (8 atoms, 256 k-points, spin-polarised, light settings) on 4 vCPUs, summing to 1.9 min.", "r²SCAN relaxation, 2 runs (4 atoms, 5 steps): 6 s (600 k-points) and 21 s (3,520 k-points) on 4 vCPUs (Intel Xeon 6975P-C).", "r²SCAN single point with band energies (4 atoms, 672 k-points, bands at 570 k-points): 7 s on 4 vCPUs (AMD EPYC 9R45).", "Together these used 11 vCPU-minutes."]}}